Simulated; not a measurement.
{"formula": "IrPt3Sn4", "space_group": "P2/m", "property": "Mössbauer parameters", "of": {"nucleus": "193Ir"}, "method": {"name": "r²SCAN", "program": "dft", "known_error": "These runs use's own PAW data, which differ from the ground state's."}, "notes": ["Spin–orbit coupling is left out, which can move the gradients at and beside Ir, Pt and Sn. In our tests it moved some heavy elements' by next to nothing, and Bi's in Bi₂Se₃ by over half."], "values": {"sites": {"Ir": {"isomer_shift_mm_per_s": -0.34, "quadrupole_splitting_mm_per_s": -3.14, "Vzz_1e21_V_per_m2": -20.2, "asymmetry": 0.21, "Vzz_axis": "along a (towards a neighbouring Pt)"}}}, "structure": {"cell": {"a": 5.518, "b": 4.09, "c": 7.115, "beta": 90.07}, "sites": [["Ir", "1a", 0, 0, 0], ["Pt", "1d", 0.5, 0, 0], ["Pt", "1f", 0, 0.5, 0.5], ["Pt", "1h", 0.5, 0.5, 0.5], ["Sn", "2m", 0.2475, 0, 0.3287], ["Sn", "2n", 0.2428, 0.5, 0.8369]], "relaxed_in": "r²SCAN", "starting_structure": "a guess, made by putting other elements into another crystal's structure, and relaxing or resizing it with learned potentials"}, "ground_state": {"method": "r²SCAN", "program": "dft", "energy_above_hull_meV_per_atom": 0, "magnetic_order": "none"}, "notes_on_the_results": {"notes": ["The parameters are for atoms at rest. Velocities are for the γ ray of 73 keV. The splitting has the sign of eQVzz, for the ground level's tabulated quadrupole moment Q of +751 mb (Stone, IAEA, INDC(NDS)-0833, 2021).", "By Löwdin's projections in the DFT code, Ir's d orbitals hold 8.23 electrons, and dxy + dx²−y² − (dxz + dyz)/2 − dz² is +0.14, with z along the axis of Vzz. These counts move charge from anions to cations, so they compare only between sites with like neighbours, and to about 0.03 electron. A positive imbalance makes Vzz more positive, but uneven p orbitals, which aren't counted, often outweigh it.", "The isomer shift is against Ir metal, from the density at the nucleus by a straight line that is fitted to the measured shifts of 7 sites. So few sites make the known error itself unsure, and five of them are complex ions, which we calculated in salts of our own choice."]}, "run_times": {"this_property": ["r²SCAN single point with electric field gradients (8 atoms, 2,376 k-points): 40 s on 16 vCPUs (Intel Xeon).", "r²SCAN single point with electric field gradients on a coarser k-mesh as a check (8 atoms, 1,176 k-points): 2.3 min on 4 vCPUs (Intel Xeon).", "r²SCAN single point (8 atoms, 540 k-points): 14 s on 16 vCPUs (AMD EPYC).", "Together these used 24 vCPU-minutes."]}}